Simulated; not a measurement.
{"formula": "La2AgZn2", "space_group": "P4/mbm", "property": "plasma frequency and Fermi velocity", "method": {"name": "r²SCAN", "program": "The DFT code and BoltzTraP2 26.3.1", "known_error": "In our tests on 28 metals, its plasma frequencies missed the measured ones by 13% in the median and were mostly too high, most of all in the magnets Fe and FeSn, at 1.7 and 2.6 times the measured."}, "notes": ["BoltzTraP2 interpolated the bands from 1400 irreducible k-points. The sums over the Fermi surface are at 300 K, without spin–orbit coupling. The plasma frequency is Drude's, unscreened. All electrons are taken to have one mean free path λ, which isn't calculated. Correlations that make electrons heavier are left out."], "values": {"plasma_frequency_eV": 3.21, "rms_fermi_velocity_1e5_m_per_s": 3.6, "resistivity_times_mean_free_path_1e-16_ohm_m2": 18.8, "lowest_plasma_frequency_eV": 3.02, "highest_plasma_frequency_eV": 3.57, "resistivity_times_mean_free_path_along_best_axis_1e-16_ohm_m2": 15.2, "resistivity_times_mean_free_path_along_worst_axis_1e-16_ohm_m2": 21.2}, "structure": {"cell": {"a": 7.207, "c": 4.698}, "sites": [["La", "4g", 0.1622, 0.6622, 0], ["Ag", "2b", 0, 0, 0.5], ["Zn", "4h", 0.3667, 0.8667, 0.5]], "relaxed_in": "r²SCAN", "starting_structure": "a calculated one from the Alexandria database"}, "ground_state": {"method": "r²SCAN", "program": "dft", "energy_above_hull_meV_per_atom": 72, "magnetic_order": "none"}, "notes_on_the_results": {"notes": ["The plasma frequency is 3.02 eV in the ab plane and 3.57 along c, with a root mean square of 3.21. On their own k-mesh, these sums have 0.74 states per eV and atom at the Fermi level.", "The resistivity times λ is 21.2 × 10⁻¹⁶ Ω m² in the ab plane and 15.2 along c, with a harmonic mean of 18.8."]}, "run_times": {"this_property": ["r²SCAN single point with band energies (10 atoms, 180 k-points, bands at 42 k-points): 25 s on 4 vCPUs (Intel Xeon).", "r²SCAN single point with band energies, 8 runs (10 atoms, 180 k-points): from 9 s (bands at 225 k-points) to 42 s (bands at 1,400 k-points) on 16 vCPUs, summing to 2.5 min.", "BoltzTraP2, band interpolation and Boltzmann transport, 5 runs (10 atoms): from 3 s (8 bands, 42 irreducible k-points) to 18 s (10 bands, 1,400 irreducible k-points) on 4 vCPUs (AMD EPYC), summing to 34 s.", "Together these used 44 vCPU-minutes."]}}